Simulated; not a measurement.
{"fragment": "CH4", "formula": "CH4", "covered_by": "CH3*, 8 in the cell, or 6.5 a nm²", "face": "tetragonal MoSi₂(112)", "about": "Part of a network of reactions for the thermal atomic layer deposition of MoSi2 on itself. The slab was cut from the crystal at rev-vdW-DF2's lattice (a = 3.215, c = 7.867 Å), and is 8.3 Å thick, with its lowest 57% of atoms held and Si outermost. In rev-vdW-DF2 it had the lowest surface energy of 19 endings of 9 low-index faces that aren't polar, each in its smallest cell, at chemical potentials midway between those of the film's equilibria with its two neighbouring solids. In rev-vdW-DF2's tests of this slab with Cl, CO and an adatom, a finer k-mesh than the energies' moved an energy of adsorption by up to 0.02 eV (1.8%), a wider cell (where the site was the same) by 0.03 eV (2.3%), and more held layers by 0.09 eV (7.4%), where the percentages are of those energies' mean size. Its outer atoms shift off their symmetric places, in patterns that lie within 0.02 eV a cell of one another. The film is taken to be this form of the crystal, though it may grow in another, or be amorphous.", "method": "Plane-wave PAW DFT in our DFT code. rev-vdW-DF2 made the structures and vibrations, from starts that learned potentials proposed, and r²SCAN+rVV10, optB88-vdW and RPBE are single points on those structures. optB88-vdW is close kin to rev-vdW-DF2, so their agreement shows little. RPBE has no dispersion, so it binds large fragments too weakly, to the slab and to each other. A star marks what is adsorbed. Energies are electronic, with no zero-point energy unless they say so. PET-MAD ran with D3 dispersion. The slab is Mo24Si60, with its lowest 48 atoms held, in a cell of 1.24 nm² by 25 Å, with a dipole correction. Its k-mesh is 2×2 shifted for structures and 3×3 for energies, which are extrapolated from a Gaussian smearing of 0.2 eV. Each energy had a search for lower electronic states. rev-vdW-DF2's also tested for a magnet, and the other methods have spin only where it found one. In a bond or a structure the slab's atoms are marked (s) and the layer's (l), and z is from the slab's highest atom under the layer alone. Atoms count as bonded within 1.22 times the sum of their covalent radii plus 0.1 Å, and hollows of different stacking aren't told apart. Wavenumbers are with the slab held still, so by the reduced mass the stretch of a bond to one of its atoms is too low, by up to about half where that atom is much the lighter. The layer is held still too, so the stretch of a heavy atom's bond to one of its light atoms can be several times too low. The layer's copies are spectators, and whatever the equation names is added to them. Every structure has that same count, which stay whole on the slab but are arranged anew, and its energy is taken against the layer alone, as its own search arranged it, which needn't be the lowest way. What is added can squeeze the spectators into the rest of a small cell, which can cost more than on a wide face at this coverage. Only a metal atom that is added, bare or in a complex, may bond to spectators, and not if one of its ligands is their like. Any other bond to one counts as another species, and so as another step. Whether such a layer would form, or last at a process's temperature, isn't tested here.", "the_layer_alone_in_rev-vdW-DF2": {"copies_by_their_bonds": {"C to 1 Si": 7, "C to 1 Mo and 1 Si; H to 1 Mo": 1}, "it_rebuilds_the_face": "It moves atoms of the slab by up to about 1.2 Å."}, "known_errors": ["Against 9 binding energies of H, O and small molecules on Ru, Rh and Ir, derived from measurements, the mean absolute error was 0.33 eV (29% of the mean size) in rev-vdW-DF2, 0.49 (43%) in r²SCAN+rVV10, 0.33 (29%) in optB88-vdW and 0.29 (25%) in RPBE. In rev-vdW-DF2, all of them were too strong. RPBE's error is mostly that of NH₃ and two alkanes, which it binds too weakly or not at all. In rev-vdW-DF2, 7 differences between them of over 0.2 eV (0.61 on average) were 25% off, and 100% had the right sign. So rev-vdW-DF2 missed our pass mark (0.2 eV and 25%, with differences under 50% off and 85% right in sign). Trends between faces are barely tested. No measured case had a halogen, a precursor or a large ligand, or was on Mo or a compound.", "That check is of clean faces. Among spectators only two values were checked, water's binding among O on Ru and CO's barrier to burning among O on Rh (with 0.44 of a layer, against the measured 0.5), and the mean absolute error was 0.18 eV (20% of the mean size) in rev-vdW-DF2, 0.33 (37%) in r²SCAN+rVV10, 0.18 (21%) in optB88-vdW and 0.27 (30%) in RPBE. These are too few for a pass.", "A lower arrangement may exist. A fragment that is no step's reactant has seldom had such a start.", "Of 161 random states and tops on covered faces, a search twice as long from another seed found one lower by over 0.1 eV for 29 (18%), by 1.12 eV at most, and only a higher one for 25. It found one for 1 of the 2 that had none.", "In 14 random cases with no spin in the narrower cells, VASP's r²SCAN+rVV10 gave the saddles' heights over their two ends within 0.008 eV of this program's on average (1.0% of their mean size), and 0.04 eV at worst."], "search": "The learned potential PET-MAD relaxed 124 starts, and then 64 changes to the lowest. Some were set aside, as one of the slab's atoms left its site (4 starts). Another learned potential relaxed the lowest again. DFT relaxed 5 of the proposed structures.", "reaction": "CH4(g) → CH4*", "its_energy_eV": {"covered": {"rev-vdW-DF2": -0.13, "r²SCAN+rVV10": -0.14, "optB88-vdW": -0.19, "RPBE": 0.14, "range": "0.33 eV, 220% of their mean size (0.06 eV without RPBE)", "signs": "differ, but only by RPBE's"}, "clean": {"rev-vdW-DF2": -0.14, "r²SCAN+rVV10": -0.14, "optB88-vdW": -0.18, "RPBE": 0.07}}, "rise_from_the_clean_face_eV": {"rev-vdW-DF2": 0.01, "r²SCAN+rVV10": 0.01, "optB88-vdW": -0.01, "RPBE": 0.07, "range": "0.08 eV, of values near zero (0.02 eV without RPBE)", "signs": "too near zero to tell"}, "in_rev-vdW-DF2": {"bonded": "it lies clear of the slab", "bonded_on_the_clean_face": "no bond to the slab", "bonds_to_the_slab_Å": "none, and the nearest contact is 3.54 Å", "own_bonds_Å": {"C1–H2": 1.1, "C1–H3": 1.1, "C1–H4": 1.1, "C1–H5": 1.1}, "bader_charge_e": -0.01, "bader_charges_e": {"C1": -0.01, "H2": 0.0, "H3": 0.0, "H4": 0.0, "H5": -0.0}, "work_function_eV": {"the_layer_alone": 4.03, "with_it": 3.99}, "wavenumbers_cm-1": "25 54 83 91 130 205 1287 1292 1293 1506 1508 2940 3040 3054 3055", "to_the_nearest_spectators_Å": ["H5–H(l) 2.39", "C1–H(l) 2.73", "C1–H(l) 2.84"], "structure_Å": "C1 0.00 0.00 3.66; H2 -0.65 -0.78 4.08; H3 -0.44 0.99 3.85; H4 0.99 -0.06 4.14; H5 0.11 -0.15 2.58; H(l) -0.06 -2.50 2.18; H(l) 1.82 1.53 2.31; H(l) -2.26 -0.68 2.08"}, "notes_on_the_results": {"doubts": ["CH4*, with the layer, moves an atom of the slab by about 1.34 Å, so it doesn't simply lie on the face as that was cut."]}, "run_times": ["a search for a fragment's layers with the learned potential PET-MAD (156 atoms): 6,639 s on 16 vCPUs (AMD EPYC).", "anneals by molecular dynamics, and relaxations with a learned potential, and not DFT (116 atoms): 93 s on one shared H100.", "relaxations with a learned potential, and not DFT, 2 runs (116 to 121 atoms): 1 to 2 s each on one shared H100.", "rev-vdW-DF2 relaxation of a slab in our DFT code, 10 runs (116 to 121 atoms): 67 to 336 s each on 16 vCPUs (AMD EPYC, Intel Xeon).", "rev-vdW-DF2 single point on a slab in our DFT code, with a search for lower electronic states, 3 runs (116 to 121 atoms): 53 to 306 s each on 16 vCPUs (AMD EPYC, Intel Xeon).", "a search for a fragment's poses with the learned potential PET-MAD (89 atoms): 218 s on 16 vCPUs (AMD EPYC).", "a search for a fragment's poses among spectators with the learned potential PET-MAD (121 atoms): 1,033 s on 16 vCPUs (AMD EPYC).", "r²SCAN+rVV10 single point on a slab in our DFT code, with a search for lower electronic states, 2 runs (116 to 121 atoms): 117 to 146 s each on 16 vCPUs (AMD EPYC).", "optB88-vdW single point on a slab in our DFT code, with a search for lower electronic states, 2 runs (116 to 121 atoms): 39 to 69 s each on 16 vCPUs (AMD EPYC).", "RPBE single point on a slab in our DFT code, with a search for lower electronic states, 2 runs (116 to 121 atoms): 39 to 130 s each on 16 vCPUs (AMD EPYC, Intel Xeon).", "rev-vdW-DF2 force constants of an adsorbate by finite differences in our DFT code (121 atoms): 422 s on 16 vCPUs (AMD EPYC)."]}